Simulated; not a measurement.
{"title": "GaCl₃(g) → GaCl₂* + Cl*, at two bonded surface atoms (bare Al and bare As) on AlAs(110)", "sort": "dissociative adsorption", "process": "epitaxy on AlAs from the vapour, or its doping, pretreatment or contamination", "equation": "GaCl₃(g) → GaCl₂* + Cl*", "surface": "AlAs(110): unreconstructed, and the face of cleavage rather than the usual one of growth. It is clean. The site is two bonded surface atoms (Al and As), which are bare. In the equation, * marks a group on the surface.", "molecules": ["gallium trichloride"], "series": [{"series": "dissociative adsorption, as the reaction changes (crystal: AlAs; face: (110); cover of the other sites: none; at two bonded surface atoms (bare Al and bare As))", "what_changes": "the reaction", "here": "GaCl₃(g) → GaCl₂* + Cl*"}, {"series": "dissociative adsorption, as the crystal changes (reaction: GaCl₃(g) → GaCl₂* + Cl*; face: (110); cover of the other sites: none; site: two bonded surface atoms)", "what_changes": "the crystal", "here": "AlAs, at two bonded surface atoms (bare Al and bare As)"}, {"series": "dissociative adsorption, as the face changes (reaction: GaCl₃(g) → GaCl₂* + Cl*; crystal: AlAs; cover of the other sites: none)", "what_changes": "the face", "here": "(110), at two bonded surface atoms (bare Al and bare As)"}], "method": {"slab": "The slab has 5 atomic layers, and was built at the bulk's r²SCAN+rVV10 lattice constants. Its lowest layer is held, as is the underside's ending of H. The top's reconstruction and cover were chosen, and weren't tested against others. For this record DFT relaxed all but the 24 held atoms of the slab's 72 (Al₃₀As₃₀H₁₂), in a periodic cell of 12.02 by 11.33 Å at 90° (1.36 nm²) that is 25 Å high. Any DFT that went into making the slab beforehand, as for its lattice constants, was done in our DFT code, another plane-wave PAW code.", "dft": "Plane-wave PAW DFT in VASP 6.6.1, with a cutoff of 500 eV, a 2×2 mesh of k-points shifted from Γ by 0.5 and 0.5 of a step, Gaussian smearing of 0.02 eV and a dipole correction. Each gas is one molecule in a box, at the same cutoff. The PAW datasets are VASP's Al, As_d, Cl_h, Ga_d and H_GW, whose projectors are applied in real space on slabs. Structures were converged on r²SCAN+rVV10's own forces, to 0.03 eV/Å unless a doubt says otherwise, by our optimiser, in which a learned potential only chooses the next point. Each energy is then a single point from a fresh start, with its total moment held at a whole number. Where a closed shell on a slab had orbitals that polarise easily, or a narrow gap, a start with opposed moments was tried too, and a triplet if that won, if the gap was narrow or, in r²SCAN+rVV10, if one atom had filled and empty levels close together. A molecule with a small gap was tried at other total moments. Other methods began from r²SCAN+rVV10's moments, and on a slab kept an open shell's total. The lowest state is given, and that search can miss a lower one. The values in HSE06-D3(BJ), rev-vdW-DF2 and RPBE are such single points on r²SCAN+rVV10's structures, and not those methods' own minima or saddles. RPBE has no dispersion term, so can put a state that dispersion binds, as it does a large adsorbed molecule, far too high. Short launches in RPBE start each run, seed its spins, and print the charges of r²SCAN+rVV10's orbitals, which they then hold still. Their energies and forces, of which VASP can warn, aren't used.", "search": "Paths were searched with the potential PET-MAD (PET-MAD-S 1.6, learned from r²SCAN without spin), with D3(BJ) added. From 2 choices of reacting atoms it relaxed 97 poses with the bonds half made, tried to climb from 17 of them to saddles, and drove the bonds from 26 other starts, and found 26 paths, repeats included. The choices were of these sorts: GaCl₂ goes to the Al atom and Cl to the As atom; GaCl₂ goes to the As atom and Cl to the Al atom. 3 of the lowest paths were then tried in DFT. The record gives one that runs downhill from the gas if there is one, and otherwise the lowest, preferring those without side reactions. Each saddle has a negative curvature in DFT, and was followed down on both sides. A lower path, or another reaction altogether, may exist. Any barrier between the gas and the path's start wasn't searched for in DFT.", "zero_point_terms": "They are harmonic, from the vibrations of 10 atoms at and around the reacting bonds, with all the others held. Each is for r²SCAN+rVV10's own states, and needn't suit a method whose value is between others. DFT's are from central differences of 0.03 Å, which soften the turning of an X–H, so that a free H₂'s or HF's reads up to about 200i cm⁻¹. "}, "known_errors": ["This sort of step missed our check against measurements. Against 3 measured activation energies of hydrides' and HCl's sticking on Si(001) and Ge(001), with zero-point terms added and the lowest of our mechanisms for each, r²SCAN+rVV10 was off by 0.33 eV on average (98% of their mean size), and too low in each. On the same structures the error was 0.26 eV (77%) in HSE06-D3(BJ), 0.21 eV (62%) in rev-vdW-DF2, 0.19 eV (57%) in RPBE. An apparent activation energy of sticking is only a rough measure of the saddle's energy from the gas. These checks, and any counts of repeated searches, are from calculations in our DFT code, another code. On our DFT code's structures for 81 cases, VASP's barriers and energies differed from that code's by a mean 0.016 eV in r²SCAN+rVV10 (1.4% of their mean size), by 0.009 eV or less in HSE06-D3(BJ) and RPBE (under 1%), and by 0.031 eV in rev-vdW-DF2 (3%). In the 38 quickest of 64 cases that were repeated whole, r²SCAN+rVV10's values differed by a median 0.013 eV (1%). But three of those searches ended with another path or site, and had values up to fourfold, or 1.5 eV, apart.", "In 94 random steps of this kind, a second search with two to four times the tries found a path more than 0.1 eV lower, or one with no barrier, in 6, where barriers averaged 1.0 eV. Six slower ones hadn't ended, and neither search can find a mechanism that wasn't among its routes.", "In our DFT code, a finer k-mesh moved barriers and reaction energies by under 0.01 eV on average (under 1%), and by 0.17 eV at most.", "Energies are electronic ones, extrapolated to no smearing, with no zero-point, thermal or entropy terms and no spin–orbit coupling. They hold for this slab and coverage, and the slab's size wasn't varied for this case."], "doubts": ["Some of these results are doubtful; see the notes after them."], "reacting_bonds": {"site_and_mechanism": "GaCl₂ goes to the As atom and Cl to the Al atom", "bonds_to_form": ["Ga73–As4", "Cl74–Al8"], "bonds_to_break": ["Ga73–Cl74"]}, "outcome": "One saddle was found on the path.", "values": [{"quantity": "barrier", "definition": "The energy of the saddle less that of the adsorbed complex. The path itself starts 0.31 eV above the latter, and no barrier between those two was calculated.", "eV": {"r²SCAN+rVV10": 0.72, "HSE06-D3(BJ)": 0.69, "rev-vdW-DF2": 0.63, "RPBE": 0.43}, "agreement": "The slab's 3 methods with dispersion span 0.09 eV, or 12% of r²SCAN+rVV10's value.", "zero_point_term_to_add_eV": {"r²SCAN+rVV10": 0.0}}, {"quantity": "saddle's energy from the gas", "definition": "The energy of the saddle less that of the reactants apart. It's negative where the saddle lies below the gas's level.", "eV": {"r²SCAN+rVV10": -2.06, "HSE06-D3(BJ)": -2.24, "rev-vdW-DF2": -1.9, "RPBE": -1.01}, "agreement": "The slab's 3 methods with dispersion agree on the sign, and span 0.34 eV, or 17% of r²SCAN+rVV10's value. RPBE, without dispersion, has the same sign as r²SCAN+rVV10.", "zero_point_term_to_add_eV": {"r²SCAN+rVV10": 0.02}}, {"quantity": "reverse barrier, with further reactions", "definition": "The energy of the saddle less that of the path's end. It isn't that of the equation as written, since other bonds have changed too (in the path's end, As6–Ga73, Al7–Ga73 and Al7–Cl75 formed, and Ga73–Cl75 parted).", "eV": {"r²SCAN+rVV10": 0.24, "HSE06-D3(BJ)": 0.25, "rev-vdW-DF2": 0.21, "RPBE": 0.19}, "agreement": "The slab's 3 methods with dispersion span 0.04 eV, or 17% of r²SCAN+rVV10's value.", "zero_point_term_to_add_eV": {"r²SCAN+rVV10": 0.0}}, {"quantity": "adsorption energy", "definition": "The energy of the adsorbed complex less that of the reactants apart. It's negative where the gas binds, before it reacts. Only places near the reacting sites were searched.", "eV": {"r²SCAN+rVV10": -2.78, "HSE06-D3(BJ)": -2.94, "rev-vdW-DF2": -2.53, "RPBE": -1.43}, "agreement": "The slab's 3 methods with dispersion agree on the sign, and span 0.41 eV, or 15% of r²SCAN+rVV10's value. RPBE, without dispersion, has the same sign as r²SCAN+rVV10.", "zero_point_term_to_add_eV": {"r²SCAN+rVV10": 0.03}}, {"quantity": "reaction energy, with further reactions", "definition": "The energy of the path's end less that of the reactants apart. It's negative where the step releases energy. The product is the minimum in which this path ends, and may not be the lowest. It isn't that of the equation as written, since other bonds have changed too (in the path's end, As6–Ga73, Al7–Ga73 and Al7–Cl75 formed, and Ga73–Cl75 parted).", "eV": {"r²SCAN+rVV10": -2.3, "HSE06-D3(BJ)": -2.49, "rev-vdW-DF2": -2.11, "RPBE": -1.19}, "agreement": "The slab's 3 methods with dispersion agree on the sign, and span 0.38 eV, or 17% of r²SCAN+rVV10's value. RPBE, without dispersion, has the same sign as r²SCAN+rVV10.", "zero_point_term_to_add_eV": {"r²SCAN+rVV10": 0.02}}, {"quantity": "reaction energy to the lowest product found", "definition": "The same equation's energy, to the lowest product of a separate search over sites and conformers, which a learned potential proposed and DFT relaxed. No path to that product was calculated. This case's series take this value. Its route or site, before it relaxed: GaCl₂ goes to the As atom and Cl to the Al atom. In it As4 is bonded to Ga73, Al7, Al16 and Al8; Al8 is bonded to Cl74, As5, As20 and As4; Ga73 is bonded to Cl76, Cl75 and As4; Cl74 is bonded to Al8. It's also held by Al1–Cl76 and Al2–Cl75.", "eV": {"r²SCAN+rVV10": -2.54, "HSE06-D3(BJ)": -2.77, "rev-vdW-DF2": -2.36, "RPBE": -1.17}, "agreement": "The slab's 3 methods with dispersion agree on the sign, and span 0.41 eV, or 16% of r²SCAN+rVV10's value. RPBE, without dispersion, has the same sign as r²SCAN+rVV10."}], "rate_constants": {"about": "log₁₀ of rates in s⁻¹ over one saddle at one site, by harmonic transition-state theory. Each takes its method's energies, and r²SCAN+rVV10's quantum vibrations of the atoms that the zero-point terms cover, with those under 50 cm⁻¹ raised to that. The spread is that of the methods with dispersion. It isn't the whole error, since tunnelling, other paths, anharmonic motion and the other atoms' entropy are left out. None is given where a barrier is too low for the theory, or from a molecule that the method binds by under 3kT. They haven't been checked against measurements, and aren't rates of growth or etching.", "tables": [{"of": "From the adsorbed complex over the saddle. The molecule can desorb instead, so this doesn't rank gases by how readily they react.", "rates": [{"celsius": 400, "log10_per_second": {"r²SCAN+rVV10": 7.5, "HSE06-D3(BJ)": 7.7, "rev-vdW-DF2": 8.1, "RPBE": 9.7}, "spread_in_decades": 0.6}, {"celsius": 550, "log10_per_second": {"r²SCAN+rVV10": 8.5, "HSE06-D3(BJ)": 8.6, "rev-vdW-DF2": 9.0, "RPBE": 10.3}, "spread_in_decades": 0.5}, {"celsius": 700, "log10_per_second": {"r²SCAN+rVV10": 9.2, "HSE06-D3(BJ)": 9.3, "rev-vdW-DF2": 9.6, "RPBE": 10.7}, "spread_in_decades": 0.4}]}]}, "notes": ["The first search's path had its top at -2.06 eV from the reactants apart in r²SCAN+rVV10, and a saddle at which none of the step's bonds was clearly changing. So the search was repeated from another seed. That gave a path whose saddles and end reach -2.06 eV, and whose last energy, with any further reactions, is -2.30 eV. It was less sound or not clearly better, so this record gives the first. The first's last energy is -2.30 eV.", "HSE06-D3(BJ)'s exact exchange is on VASP's coarser grid (PRECFOCK = Fast). "], "states": {"about": "All of these are r²SCAN+rVV10's, unless a key names another method. An atom's number is its place in the cell, and a bonded neighbour is any atom within about 1.3 times the sum of the covalent radii, which at a saddle can be a mere contact. Energies count from the surface before the step, with any arriving gas far away. An imaginary wavenumber is from DFT's curvature along a direction that the optimiser's model gave, so its size is roughly a lower limit. A slab's gap and edges are those of the whole thin slab at its k-points, surface states and underside included, so they aren't the material's own. Those points omit Γ, so they can overstate even the slab's gap, and serve only to compare states. Where a molecule has no bound empty level, its LUMO is a state of its box. The dipole is the whole cell's, and is positive where its positive end is on top. Bader's charges are from VASP's smooth valence density, in basins that critic2 found, and in tests lay up to 0.23 e from those of our DFT code (about 6% of Si's, and 10% of H's). ", "in_order": [{"state": "the surface before the step", "is": "a minimum", "bonded_neighbours_Å": {"As4": "Al7 2.41, Al8 2.41, Al16 2.46", "Al8": "As5 2.41, As4 2.41, As20 2.41"}, "bader_charges_e": {"As4": -1.83, "Al8": 1.87}, "gap_eV": {"r²SCAN+rVV10": 1.85, "HSE06-D3(BJ)": 2.2}, "band_edges_from_the_vacuum_eV": {"r²SCAN+rVV10": {"highest_filled": -5.81, "lowest_empty": -3.96}, "HSE06-D3(BJ)": {"highest_filled": -6.0, "lowest_empty": -3.8}}, "dipole_e_Å": 0.06}, {"state": "the arriving gas", "is": "a molecule of GaCl₃", "lengths_Å": {"Ga73–Cl74": 2.1}, "bonded_neighbours_Å": {"Ga73": "Cl75 2.10, Cl76 2.10, Cl74 2.10", "Cl74": "Ga73 2.10"}, "bader_charges_e": {"Ga73": 1.57, "Cl74": -0.53}, "homo_lumo_gap_eV": {"r²SCAN+rVV10": 5.63, "HSE06-D3(BJ)": 6.59}}, {"state": "the adsorbed complex", "is": "a minimum off the path, the lowest that was found with the gas whole, which may lie at another site", "energy_eV": -2.78, "lengths_Å": {"Ga73–Cl74": 2.14, "Ga73–As4": 2.4, "Cl76–Al2": 2.35}, "bonded_neighbours_Å": {"Al2": "Cl76 2.35, As10 2.42, As11 2.45, As14 2.46", "As4": "Ga73 2.40, Al8 2.47, Al7 2.47, Al16 2.51", "Ga73": "Cl74 2.14, Cl76 2.30, Cl75 2.31, As4 2.40", "Cl74": "Ga73 2.14", "Cl76": "Ga73 2.30, Al2 2.35"}, "bader_charges_e": {"Al2": 2.02, "As4": -1.62, "Ga73": 1.33, "Cl74": -0.56, "Cl76": -0.7, "sum over the atoms from the gas": -0.64}, "gap_eV": {"r²SCAN+rVV10": 1.87, "HSE06-D3(BJ)": 2.24}, "dipole_e_Å": -0.18, "other_bonds_since_the_reactants": "Al1–Cl75 and Al2–Cl76 formed"}, {"state": "the path's start", "is": "a minimum", "energy_eV": -2.47, "lengths_Å": {"Ga73–As4": 2.37, "Cl74–Al8": 2.3, "Ga73–Cl74": 2.37}, "other_bonds_since_the_reactants": "Al7–Cl75 formed"}, {"state": "the saddle", "is": "a saddle", "energy_eV": -2.06, "lengths_Å": {"Ga73–As4": 2.35, "Cl74–Al8": 2.13, "Ga73–Cl74": 3.86}, "angles_deg": {"Cl74–Ga73–As4": 68, "Ga73–Cl74–Al8": 77}, "bonded_neighbours_Å": {"As4": "Ga73 2.35, Al16 2.46, Al7 2.51, Al8 2.55", "Al8": "Cl74 2.13, As5 2.44, As20 2.47, As4 2.55", "Ga73": "Cl76 2.10, Cl75 2.37, As4 2.35", "Cl74": "Al8 2.13"}, "bader_charges_e": {"As4": -1.43, "Al8": 2.1, "Ga73": 1.12, "Cl74": -0.82, "sum over the atoms from the gas": -0.9}, "gap_eV": {"r²SCAN+rVV10": 1.89, "HSE06-D3(BJ)": 2.27}, "dipole_e_Å": -0.07, "other_bonds_since_the_reactants": "Al7–Cl75 formed"}, {"state": "the path's end", "is": "a minimum", "energy_eV": -2.3, "lengths_Å": {"Ga73–As4": 2.46, "Cl74–Al8": 2.11, "Ga73–Cl74": 4.92}, "bonded_neighbours_Å": {"As4": "Al16 2.44, Al7 2.47, Al8 2.56, Ga73 2.46", "Al8": "Cl74 2.11, As5 2.47, As20 2.50, As4 2.56", "Ga73": "Cl76 2.12, Cl75 2.57, As4 2.46, As6 2.52, Al7 2.73", "Cl74": "Al8 2.11"}, "bader_charges_e": {"As4": -1.58, "Al8": 2.1, "Ga73": 1.09, "Cl74": -0.82, "sum over the atoms from the gas": -1.0}, "gap_eV": {"r²SCAN+rVV10": 1.86, "HSE06-D3(BJ)": 2.25}, "dipole_e_Å": -0.28, "other_bonds_since_the_reactants": "As6–Ga73 and Al7–Cl75 formed, and Ga73–Cl75 parted"}]}, "structures": {"about": "Positions in Å of the reacting groups and the atoms that hold them, with the vacuum along +z. The slab is periodic in its plane, so two bonded atoms may be printed a cell apart. The minima and saddles are r²SCAN+rVV10's.", "the path's start": "As4 2.00 4.25 15.03; As5 6.01 3.99 15.49; As6 -2.00 3.99 15.49; Al7 -0.15 5.49 15.09; Al8 4.16 5.49 15.10; Al16 2.01 2.59 13.25; As20 4.03 7.07 13.28; Ga73 2.00 4.74 17.35; Cl74 3.75 6.34 17.20; Cl75 0.25 6.34 17.20; Cl76 2.01 3.88 19.28", "the saddle": "As4 2.00 4.30 15.01; As5 6.03 3.96 15.53; As6 -1.93 4.01 15.45; Al7 -0.15 5.59 14.99; Al8 4.19 5.56 15.34; Al16 2.00 2.62 13.22; As20 4.02 6.99 13.34; Ga73 1.02 4.04 17.13; Cl74 3.92 6.59 17.18; Cl75 0.18 6.25 17.19; Cl76 0.77 3.07 18.98", "the path's end": "As4 1.91 4.18 15.22; As5 5.99 3.93 15.58; As6 -1.86 4.16 15.22; Al7 0.02 5.75 14.97; Al8 4.09 5.51 15.44; Al16 1.97 2.71 13.27; As20 3.99 6.94 13.39; Ga73 0.07 3.72 16.78; Cl74 3.97 6.69 17.19; Cl75 -0.01 6.26 17.14; Cl76 -0.06 2.65 18.62"}, "notes_on_the_results": {"doubts": ["By the path's end, As6–Ga73, Al7–Ga73 and Al7–Cl75 formed, and Ga73–Cl75 parted too. The equation doesn't show that, and the energies include it.", "At the saddle none of the step's own bonds is clearly forming or breaking: each is either well beyond a bond's length or little changed by the unstable mode, in which Ga73 moves most. So it's either a very loose saddle or that of another motion on the way, such as a group's turning. Values that rest on it are this path's, and a better path may lie lower."]}, "run_times": ["relaxations with the learned potential PET-MAD and D3(BJ) (72 atoms): 24 s on 8 vCPUs (AMD EPYC).", "search for the step's paths with the learned potential PET-MAD and D3(BJ), 2 runs (76 atoms): 2,463 to 3,706 s each on 16 vCPUs (AMD EPYC, Intel Xeon).", "r²SCAN+rVV10 relaxation in VASP, with the learned potential PET-MAD choosing the steps, 6 runs (72 to 76 atoms): 457 to 1,020 s each on 32 vCPUs (AMD EPYC).", "r²SCAN+rVV10 single point in VASP, after a rough start in RPBE, 12 runs (72 to 76 atoms): 397 to 1,714 s each on 32 vCPUs (AMD EPYC, Intel Xeon).", "r²SCAN+rVV10 relaxation of a molecule in VASP, with the learned potential PET-MAD choosing the steps (4 atoms): 259 s on 8 vCPUs (AMD EPYC).", "r²SCAN+rVV10 single point of a molecule in VASP, after a rough start in RPBE (4 atoms): 207 s on 8 vCPUs (AMD EPYC).", "r²SCAN+rVV10 search for saddles and their ends in VASP, with the learned potential PET-MAD choosing the steps, 2 runs (76 atoms): 6,104 to 9,595 s each on 32 vCPUs (AMD EPYC, Intel Xeon).", "rev-vdW-DF2 single point of a molecule in VASP, after a rough start in RPBE (4 atoms): 100 s on 8 vCPUs (AMD EPYC).", "RPBE single point of a molecule in VASP, after a rough start in RPBE (4 atoms): 39 s on 8 vCPUs (AMD EPYC).", "HSE06-D3(BJ) single point of a molecule in VASP, after a rough start in RPBE (4 atoms): 54 s on 8 vCPUs (AMD EPYC).", "rev-vdW-DF2 single point in VASP, after a rough start in RPBE, 7 runs (72 to 76 atoms): 541 to 1,071 s each on 32 vCPUs (AMD EPYC, Intel Xeon).", "RPBE single point in VASP, after a rough start in RPBE, 7 runs (72 to 76 atoms): 411 to 924 s each on 32 vCPUs (AMD EPYC).", "HSE06-D3(BJ) single point in VASP, after a rough start in RPBE, 7 runs (72 to 76 atoms): 2,021 to 8,379 s each on 32 vCPUs (AMD EPYC, Intel Xeon).", "r²SCAN+rVV10 force constants by finite differences in VASP, 6 runs (72 to 76 atoms): 5,915 to 22,423 s each on 32 vCPUs (AMD EPYC, Intel Xeon).", "r²SCAN+rVV10 force constants by finite differences in VASP (4 atoms): 1,477 s on 8 vCPUs (AMD EPYC).", "search for the lowest product with the learned potential PET-MAD and D3(BJ) (76 atoms): 148 s on 16 vCPUs (Intel Xeon)."]}